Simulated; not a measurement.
{"formula": "CeSiBO5", "space_group": "P3_1", "property": "magnetic ground state among collinear orders", "method": {"name": "r²SCAN+U (U = 1 eV on Ce)", "program": "dft", "known_error": "On oxides and halides of Ce and uranium we have tested it on only two measured magnets, which are too few to give its error."}, "notes": ["The moments are spins alone, and a site's is that within a sphere whose radius is about 0.4 of its atom's shortest bond.", "The electrons with a U may settle in several states, and this is the lowest that a search found in this cell. The moment on Ce is the spin alone, without the orbital moment, which opposes the spin and is usually larger.", "In our tests on UO₂, CeO₂ and CeF₃, the gap in r²SCAN+U was about 1 to 3 eV too narrow (against the measured gaps in Chen and Kaltsoyannis, J. Phys. Chem. C 126, 11426, 2022; Lukens et al., Chemical Science, 2023; and Itoh et al., Journal of Luminescence, 2009)."], "caution": "Some of these results are doubtful; see the notes after them.", "values": {"magnetic_order": "ferromagnetic", "kind_of_order_is_decided_in_this_method": false, "net_moment_μB_per_formula_unit": 1.0, "magnetisation_T": 0.13, "site_moments_μB": {"Ce": 0.95}, "list_of_orders": [{"order": "parallel spins", "energy_meV_per_magnetic_atom": 0}, {"order": "spins opposed in 1/3 of the Ce–Ce pairs at 4.22 Å and 2/3 at 5.38 Å", "energy_meV_per_magnetic_atom": 0.0}, {"order": "spins opposed in 1/3 of the Ce–Ce pairs at 4.22 Å and 1/3 at 5.38 Å", "energy_meV_per_magnetic_atom": 0.1}, {"order": "spins opposed in 2/3 of the Ce–Ce pairs at 4.22 Å and 1/3 at 5.38 Å", "energy_meV_per_magnetic_atom": 0.1}, {"order": "spins opposed in all of the Ce–Ce pairs at 4.22 Å and all at 5.38 Å", "energy_meV_per_magnetic_atom": 0.1}]}, "structure": {"cell": {"a": 6.858, "c": 6.698}, "sites": [["Ce", "3a", 0.0006, 0.412, 0], ["Si", "3a", 0.0018, 0.4168, 0.4989], ["B", "3a", -0.0141, 0.8852, 0.0264], ["O", "3a", -0.0057, 0.0535, 0.8912], ["O", "3a", 0.14, 0.3315, 0.3524], ["O", "3a", 0.1484, 0.6035, 0.6631], ["O", "3a", 0.3486, 0.1538, 0.3084], ["O", "3a", 0.5275, 0.3913, 0.6718]], "relaxed_in": "r²SCAN+U (U = 1 eV on Ce)", "starting_structure": "a measured one from the Crystallography Open Database"}, "ground_state": {"method": "r²SCAN+U", "program": "dft", "energy_above_hull_meV_per_atom": 0}, "notes_on_the_results": {"notes": ["By their coarse meshes of k-points, the list's energies can be several meV off.", "The lowest orders that were compared lie within 1 meV per magnetic atom of each other, so in this method the crystal would order only below about 10 K, if at all, unless other pairs of spins couple more strongly.", "The magnetic order is undecided, since the lowest states are too close to rank with confidence. One of them has opposed spins and no net moment, and the values are for another.", "This is the lowest state found from ten collinear starts. The list's distances and energies, per Ce, are from rougher runs with fewer k-points, on the structure relaxed from parallel spins. With the full k-points, and relaxed only where that promised a gain, the best other state lies within 0.1 meV per Ce of it. In the rougher runs, an opposed order at +0.1 meV per Ce has a gap in r²SCAN+U that is 0.09 eV wider than parallel spins'. The list leaves out further states, from +0.1 up."]}}